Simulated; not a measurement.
{"formula": "SrCa2Te3", "space_group": "P-3m1", "property": "Seebeck coefficient against doping and temperature", "of": {"carriers": "holes"}, "method": {"name": "Boltzmann equation at a constant relaxation time, on HSE06's bands with spin–orbit coupling, as our own script fitted them to its levels and r²SCAN's", "program": "The DFT code and BoltzTraP2 26.3.1", "known_error": "In our only tests with gaps over 1 eV in r²SCAN, on three oxides and TiCoSb, whose gaps reach 2.2 eV, it fell short of all 14 measured coefficients, typically by a third. Our checks add no k-points between the lines that a note describes, so a value can occasionally be off by several times what they show, above all where many bands cross near an edge, as in a supercell."}, "notes": ["Each mass is that of one parabolic band with as many holes and the same conductivity or Seebeck coefficient.", "The values without an axis are for grains of all orientations side by side.", "While one sign of carrier conducts, the coefficient depends on how the relaxation time changes with energy, and not on its length. The second set of values has scattering in proportion to the density of states, which in doped crystals missed measurements by more, nearly always falling short, and sometimes had the wrong sign.", "The highest power factor is sought among the dopings of 10¹⁷ to 10²¹ per cm³ that give the coefficient the carriers' own sign, and leave the Fermi level within 0.5 eV of the gap.", "Doping only moves the Fermi level in the static crystal's bands, which is crude at 10²¹ per cm³. Phonon drag and polarons are left out, and whether the crystal can be so doped or so heated isn't calculated.", "The remaining notes are on the crystal's structure and ground state.", "The gap in r²SCAN+rVV10 is typically 20 to 30% too narrow, by our tests.", "With spin–orbit coupling a gap in r²SCAN+rVV10 is usually too narrow, so it needn't be nearer the real one than the gap without."], "structure": {"cell": {"a": 4.564, "c": 11.18}, "sites": [["Sr", "1a", 0, 0, 0], ["Ca", "2d", "1/3", "2/3", 0.3384], ["Te", "1b", 0, 0, 0.5], ["Te", "2d", "1/3", "2/3", 0.8222]], "relaxed_in": "r²SCAN+rVV10", "starting_structure": "a calculated one from the Open Quantum Materials Database"}, "values": {"net_doping_per_cm3": [1e+18, 1e+19, 1e+20, 1e+21], "seebeck_coefficient_microvolt_per_K": {"300 K": [443, 252, 94, 21], "600 K": [539, 343, 161, 43], "900 K": [594, 397, 208, 65]}, "seebeck_coefficient_with_scattering_by_density_of_states_microvolt_per_K": {"300 K": [376, 193, 60, 2], "600 K": [479, 284, 112, 7], "900 K": [534, 337, 152, 15]}, "seebeck_coefficient_by_axis_microvolt_per_K": {"a": {"300 K": [448, 254, 95, 23], "600 K": [541, 344, 162, 47], "900 K": [596, 399, 210, 71]}, "c": {"300 K": [435, 246, 94, 16], "600 K": [536, 340, 159, 34], "900 K": [590, 393, 204, 52]}}, "conductivity_over_relaxation_time_1e18_per_ohm_m_s": {"300 K": [0.058, 0.57, 5.4, 38], "600 K": [0.054, 0.53, 5.1, 37], "900 K": [0.05, 0.5, 4.8, 35]}, "conductivity_over_relaxation_time_by_axis_1e18_per_ohm_m_s": {"a": {"300 K": [0.056, 0.56, 5.3, 39], "600 K": [0.053, 0.53, 5.1, 38], "900 K": [0.05, 0.5, 4.8, 36]}, "c": {"300 K": [0.061, 0.59, 5.4, 37], "600 K": [0.055, 0.54, 5.1, 35], "900 K": [0.05, 0.5, 4.8, 32]}}, "undoped_seebeck_coefficient_microvolt_per_K": {"900 K": -294}, "undoped_seebeck_coefficient_with_scattering_by_density_of_states_microvolt_per_K": {"900 K": -104}, "undoped_seebeck_coefficient_by_axis_microvolt_per_K": {"a": {"900 K": -293}, "c": {"900 K": -295}}, "undoped_conductivity_over_relaxation_time_1e18_per_ohm_m_s": {"900 K": 2.8e-05}, "undoped_conductivity_over_relaxation_time_by_axis_1e18_per_ohm_m_s": {"a": {"900 K": 2.8e-05}, "c": {"900 K": 2.8e-05}}, "undoped_carriers_of_each_sign_per_cm3": {"900 K": 220000000000000.0}, "fermi_level_below_the_valence_band_top_eV": {"300 K": [-0.06, 0.0, 0.11, 0.43], "600 K": [-0.19, -0.07, 0.09, 0.42], "900 K": [-0.34, -0.16, 0.05, 0.4]}, "conductivity_mass_in_electron_masses": {"300 K": [0.49, 0.49, 0.52, 0.74], "600 K": [0.53, 0.53, 0.55, 0.76], "900 K": [0.57, 0.57, 0.59, 0.8]}, "seebeck_mass_in_electron_masses": {"300 K": [0.68, 0.69, 0.72, 0.7], "600 K": [0.71, 0.72, 0.73, 0.72], "900 K": [0.73, 0.73, 0.74, 0.74]}, "highest_power_factor_over_relaxation_time_1e10_W_per_m_K2_s": {"300 K": 5.0, "600 K": 13, "900 K": 23}, "doping_at_that_power_factor_per_cm3": {"300 K": 6e+19, "600 K": 1e+20, "900 K": 2e+20}, "seebeck_coefficient_at_that_power_factor_microvolt_per_K": {"300 K": 127, "600 K": 140, "900 K": 149}, "gap_of_these_bands_eV": 2.01}, "ground_state": {"method": "r²SCAN+rVV10", "program": "dft", "energy_above_hull_meV_per_atom": 6, "magnetic_order": "none"}, "notes_on_the_results": {"notes": ["The bands are r²SCAN's, corrected by a fit to HSE06's own levels at 38 k-points. Near the edges the fit misses a point that is left out of it by about 2 meV, on average.", "The bands have a gap of 2.01 eV, against a gap of 1.69 eV in r²SCAN with spin–orbit coupling.", "Within 0.3 eV of their top, the valence bands have maxima at Γ (one valley) and at Γ (one valley, 0.02 eV lower).", "The sums count the calculated bands' states within 1.2 eV of the band edges, with BoltzTraP2's limit on the Fermi function's argument (fd._FD_XMAX) set to 60. For the second set, our script finds the mean squared velocity at each energy in bins of 0.005 meV, on up to eight randomly shifted k-meshes.", "BoltzTraP2 interpolated the bands from 481 k-points that symmetry leaves distinct, and misses further points near the edges by about 1 meV. The crystal's lattice planes lie up to 11.2 Å apart, so each k-point near a band edge was put on a line of 12 across the zone, at right angles to those planes. As a check, the sums were repeated with lines of half as many, and with a Fourier series that is smoother from one line to the next, each time with other random shifts. That changes the given tables of Seebeck coefficients and conductivities by 5% or less, with a coefficient's size taken as at least 86 μV/K and at most 500.", "The undoped values hang on the gap, and the coefficient above all on the assumption that electrons and holes have the same relaxation time. At 900 K they hold only for a perfect crystal, since a real one's defects can outnumber so few carriers. At 300 and 600 K so few carriers cross the gap that they aren't given."]}, "run_times": {"this_property": ["r²SCAN single point, 2 runs (6 atoms): 7 s (50 k-points) and 12 s (243 k-points) on 4 vCPUs (AMD EPYC).", "r²SCAN single point with band energies, 2 runs (6 atoms, 50 k-points): 10 s (bands at 20 k-points) and 15 s (bands at 52 k-points) on 4 vCPUs (AMD EPYC).", "r²SCAN+SOC single point with band energies, 3 runs (6 atoms, 50 k-points): from 18 s (bands at 31 k-points) to 36 s (bands at 110 k-points) on 16 vCPUs (Intel Xeon), summing to 86 s.", "r²SCAN+SOC single point with band energies, 2 runs (6 atoms, 50 k-points): 25 s (bands at 7 k-points) and 25 s (bands at 6 k-points) on 4 vCPUs (Intel Xeon).", "Gaussian-process model of a hybrid's correction to the bands, 3 runs: 1 to 2 s each on 4 vCPUs (AMD EPYC), summing to 5 s.", "HSE06+SOC single point with band energies, 2 runs (6 atoms, 36 k-points, light settings): 76 s (bands at 18 k-points) and 2.6 min (bands at 13 k-points) on 16 vCPUs.", "r²SCAN+SOC single point with band energies, 2 runs (6 atoms, 50 k-points, bands at 139 k-points): 84 s to 1.8 min each on 16 vCPUs (Intel Xeon).", "BoltzTraP2, band interpolation and Boltzmann transport, 3 runs (6 atoms, 7 bands): from 11 s (481 irreducible k-points) to 15 s (394 irreducible k-points) on 4 vCPUs (AMD EPYC), summing to 38 s.", "BoltzTraP2, band interpolation and search for valleys (6 atoms, 7 bands, 209 irreducible k-points): 4 s on 4 vCPUs (AMD EPYC).", "Together these used 2.4 vCPU-hours."]}}